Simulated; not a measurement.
{"formula": "Ca3GeO", "space_group": "Pnma", "property": "lattice thermal conductivity", "of": {"temperature_K": 300}, "method": {"name": "the phonons' Boltzmann equation with three-phonon, four-phonon and isotope scattering, and wave-like tunnelling between branches, on forces from r²SCAN", "program": "The DFT code, phono3py 4.13 and FourPhonon 1.3, with our own scripts for the force constants", "known_error": "In our test of r²SCAN near 300 K on 44 crystals that are bonded in three dimensions, it lay typically 13% above single crystals' measured values and 50% above polycrystals', and one in ten was off by a factor of 2."}, "notes": ["The conductivity is a mean over directions, for the perfect lattice as it is at 0 K, whether or not that survives to this temperature.", "The force constants were fitted to the forces in 70 randomly displaced supercells, with Born charges found by perturbation theory with r²SCAN.", "The strongest bonds set the cubic forces' share, which says little of a loosely held atom.", "The carriers' medians are weighted by the heat that each mode carries, and that of the free path needn't be the product of the other two. These medians follow whichever modes still carry the heat, so more scattering can raise them.", "Branches are counted from the lowest at each wavevector.", "The phonons' mesh has 405 wavevectors, and a listed mode's share of the heat is that of all its equivalent wavevectors together. The modes nearest Γ also stand for the longer waves that the mesh misses, so their shares, and those of the lowest frequencies, depend on the mesh.", "Tunnelling between branches is in the conductivity, and is left out of the shares of the heat and of the medians.", "An element's sites are numbered in the order in which the structure lists them.", "Wavevectors q are in the reciprocal axes of the conventional cell."], "caution": "The crystal's structure or ground state is in some doubt; see the notes after the results.", "structure": {"cell": {"a": 6.649, "b": 9.413, "c": 6.669}, "sites": [["Ca", "4c", 0.002, 0.25, 0.0383], ["Ca", "8d", 0.2351, 0.0195, 0.7351], ["Ge", "4c", 0.4933, 0.25, 0.9989], ["O", "4a", 0, 0, 0]], "relaxed_in": "r²SCAN", "starting_structure": "a calculated one from the Alexandria database"}, "values": {"conductivity_W_per_m_K": 2.8, "conductivity_by_axis_W_per_m_K": {"a": 2.9, "b": 2.6, "c": 2.9}, "isotopically_pure_conductivity_W_per_m_K": 2.9, "conductivity_in_100_nm_grains_W_per_m_K": 2.6, "conductivity_by_axis_within_one_100_nm_grain_W_per_m_K": {"a": 2.7, "b": 2.4, "c": 2.6}, "frequency_below_which_heat_is_carried_in_100_nm_grains_cm-1": {"50%": 106, "90%": 307}, "percent_of_heat_by_the_lowest_three_branches_in_100_nm_grains": 24, "lattice_thermal_diffusivity_mm2_per_s": 1.5, "isochoric_heat_capacity_MJ_per_m3_K": 1.81, "heat_carriers": {"median_free_path_nm": 3.4, "median_speed_km_per_s": 2.2, "median_lifetime_ps": 1.7, "percent_of_heat_capacity_that_carries_half_the_heat": 10}, "frequency_below_which_heat_is_carried_cm-1": {"50%": 95, "90%": 299}, "percent_of_heat_by_frequency_cm-1": {"0 to 50": 19, "50 to 100": 33, "100 to 150": 10, "150 to 200": 13, "200 to 250": 12, "250 to 300": 4, "300 to 350": 4, "350 to 400": 5, "over 400": 1}, "percent_of_heat_by_branch": {"1": 6, "2": 16, "3": 6, "4": 6, "5": 4, "6": 6, "7 to 60": 56}, "modes_that_carry_the_most_heat": [{"branch": 2, "at": "q = (0, 0, 1/9)", "equivalent_wavevectors": 2, "frequency_cm-1": 22, "speed_km_per_s": 3.8, "lifetime_ps": 42, "percent_of_heat": 2.1}, {"branch": 2, "at": "q = (0, 1/5, 0)", "equivalent_wavevectors": 2, "frequency_cm-1": 27, "speed_km_per_s": 3.7, "lifetime_ps": 32, "percent_of_heat": 2.1}, {"branch": 2, "at": "q = (1/9, 0, 1/9)", "equivalent_wavevectors": 4, "frequency_cm-1": 30, "speed_km_per_s": 3.6, "lifetime_ps": 16, "percent_of_heat": 1.3}, {"branch": 4, "at": "q = (1/9, 0, 0)", "equivalent_wavevectors": 2, "frequency_cm-1": 34, "speed_km_per_s": 5.8, "lifetime_ps": 9.8, "percent_of_heat": 1.1}, {"branch": 6, "at": "q = (0, 1/5, 1/9)", "equivalent_wavevectors": 4, "frequency_cm-1": 54, "speed_km_per_s": 5.1, "lifetime_ps": 6.1, "percent_of_heat": 1.1}, {"branch": 2, "at": "q = (1/9, 1/5, 1/9)", "equivalent_wavevectors": 8, "frequency_cm-1": 39, "speed_km_per_s": 3.6, "lifetime_ps": 6.8, "percent_of_heat": 1.1}, {"branch": 2, "at": "q = (1/9, 0, 0)", "equivalent_wavevectors": 2, "frequency_cm-1": 21, "speed_km_per_s": 3.7, "lifetime_ps": 18, "percent_of_heat": 0.9}, {"branch": 6, "at": "q = (0, 1/5, 0)", "equivalent_wavevectors": 2, "frequency_cm-1": 45, "speed_km_per_s": 5.5, "lifetime_ps": 5.8, "percent_of_heat": 0.8}], "heat_capacity_weighted_anharmonic_linewidth_percent_of_frequency": 2.4, "cubic_forces_at_classical_thermal_displacements_percent_of_harmonic": 15, "four_phonon_percent_of_heat_carrying_phonons_scattering": 14, "tunnelling_percent_of_conductivity": 16}, "ground_state": {"method": "r²SCAN", "program": "dft", "energy_above_hull_meV_per_atom": 0, "magnetic_order": "none"}, "notes_on_the_results": {"notes": ["The conductivity would be 16% higher without four-phonon scattering, and 2% lower in the relaxation-time approximation.", "Our own correction for the longest sound waves, which phono3py's mesh samples poorly, gives 5% of the conductivity.", "The grains' walls are taken to scatter every phonon. The conductivity in grains includes 0.44 W/(m K) of tunnelling, which was calculated again with the walls' scattering added to the modes' widths. The values by axis within one grain include tunnelling.", "Tunnelling isn't calculated again for the mean values without four-phonon scattering and with one isotope of each element, but is held at 0.43 W/(m K).", "By the fitted force constants, the lowest optical mode at Γ is 25 cm⁻¹, with 99% of its kinetic energy on Ca (50% on Ca1 and 48% on Ca2); and the lowest mode of the waves that double the cell, at q = (0, 1/2, 0), is 31 cm⁻¹, with 88% of its kinetic energy on Ca (88% on Ca2) and 11% on Ge. Under 40 cm⁻¹ the fit can be off by tens of cm⁻¹, and can hide a weak instability. A mode can be low because its atoms are heavy, so these shares needn't show which atom is held most loosely.", "A separate calculation of its harmonic spectrum, by frozen waves, found no imaginary mode at its own wavevectors.", "The remaining notes are on the crystal's structure and ground state.", "In r²SCAN, a gap as narrow as this crystal's is often half the real one, or less."]}, "run_times": {"this_property": ["Drawing of randomly displaced supercells: 2 s on 4 vCPUs (AMD EPYC).", "r²SCAN single point, 74 runs: from 25 s (60 atoms, 18 k-points) to 2.1 min (100 atoms, 24 k-points) on 16 vCPUs (AMD EPYC), summing to 83 min.", "r²SCAN DFPT permittivity and Born charges with their ground state (20 atoms, 96 k-points, 567-point k-mesh for the density and further k-points of its own for the field's response): 11 min on 16 vCPUs (AMD EPYC).", "phono3py and FourPhonon, phonon Boltzmann transport with three-phonon scattering and randomly sampled four-phonon processes, after a fit of force constants to given forces (20 atoms, 405 three-phonon q-points): 3.7 min on 16 vCPUs (AMD EPYC).", "Together these used 26 vCPU-hours."]}}